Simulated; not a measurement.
{"formula": "Ta3N5", "space_group": "Cmcm", "property": "relaxed structure and ground state", "method": {"name": "r²SCAN+D3", "program": "dft", "in_general": "The crystal is relaxed with density functional theory in a plane-wave PAW code, using r²SCAN+D3, with spin. That is r²SCAN, a meta-GGA functional, with the D3(BJ) correction for dispersion forces. DFT starts from a learned potential's guess (PET-MAD or PET-OMat) where that lies near the starting structure, and from the starting structure too where the guess goes far. A few collinear magnetic orders are tried wherever a moment survives, and the relaxation keeps the starting symmetry unless such an order lowers it. All this is at 0 K, for perfectly ordered crystals, without zero-point energy, spin–orbit coupling or a Hubbard U. D3 adds an attraction between pairs of atoms, whose strength goes by their elements and their numbers of neighbours. It is used with Becke–Johnson damping and without its three-body term. D4 has one, but its pair terms differ too, since they depend on charges and have other fitted numbers. In the binding between layers, chains or molecules, that difference outweighed the triples in about half of 38 crystals that we compared. For some elements the pairs' strength can change abruptly with the number of neighbours, which put steps of up to 75 meV per atom in the energies of their measured crystals as we scaled the cells. Such steps turned up with Cr, Mn, Fe, Co, Ni, Ge, Mo, Tc, Ru, Pd, In, Sn, W, Re, Tl and Pb, though seldom with some of them."}, "values": {"volume_Å3_per_atom": 12.7, "density_g_per_cm3": 10.02, "formation_energy_eV_per_atom": -1.294, "band_gap_eV": 1.59, "least_direct_gap_eV": 1.84, "magnetic_order": "none"}, "structure": {"cell": {"a": 3.866, "b": 10.237, "c": 10.269}, "sites": [["Ta", "4c", 0, 0.1969, 0.25], ["Ta", "8f", 0, 0.1334, 0.5601], ["N", "4c", 0, 0.7632, 0.25], ["N", "8f", 0, 0.047, 0.119], ["N", "8f", 0, 0.3081, 0.0739]], "relaxed_in": "r²SCAN+D3", "starting_structure": "a measured one from the Crystallography Open Database", "before_relaxation": {"space_group": "Cmcm", "cell": {"a": 3.886, "b": 10.212, "c": 10.262}, "sites": [["Ta", "4c", 0, 0.1971, 0.25], ["Ta", "8f", 0, 0.1346, 0.5591], ["N", "4c", 0, 0.7632, 0.25], ["N", "8f", 0, 0.047, 0.1195], ["N", "8f", 0, 0.3086, 0.0738]]}}, "measured": ["Measured at 16 K: a = 3.886 Å, b = 10.212 Å and c = 10.262 Å (Acta Crystallographica C 47, 2291, 1991; COD 1005006). The relaxed volume is 0.2% smaller. In the measured cell, the relaxed fractional coordinates put every atom within 0.02 Å of its measured place."], "notes_on_the_results": {"notes": ["Relaxed Ta₃N₅: space group Cmcm, 16 atoms in the primitive cell, 12.70 Å³ per atom, 10.02 g/cm³", "Neighbours: Ta1 has 6 N (2 at 2.04, 2 at 2.05 and 2 at 2.14 Å) and 6 Ta at 3.25 Å. Ta2 has 6 N at 1.94 to 2.26 Å and 6 Ta (1 at 3.00, 3 at 3.25 and 2 at 3.31 Å). N1 has 4 Ta (2 at 2.05 and 2 at 2.22 Å). N2 has 3 Ta (1 at 1.94 and 2 at 2.04 Å). N3 has 4 Ta (2 at 2.03, 1 at 2.14 and 1 at 2.26 Å).", "Formation energy: −1.294 eV per atom, from bcc Ta (space group Im-3m) and N₂ molecules.", "Magnetism: no moments survive from a start with parallel spins.", "Band gap (r²SCAN+D3): 1.59 eV, indirect, from a point near k = (0.29, 0, 0) to the zone-boundary point k = (0, 1, 0). The least direct gap is 1.84 eV, at a point near k = (0, 0.5, 0). Here k is in the reciprocal axes of the conventional cell."]}, "run_times": {"this_calculation": ["r²SCAN+D3 single point, 2 runs (16 atoms): 11 s (48 k-points, spin-polarised) and 14 s (180 k-points) on 4 vCPUs (Intel Xeon).", "r²SCAN+D3 relaxation (16 atoms, 48 k-points, 6 steps): 13 s on 4 vCPUs (Intel Xeon).", "r²SCAN+D3 single point with band energies (16 atoms, 48 k-points, bands at 82 k-points): 7 s on 16 vCPUs (Intel Xeon).", "r²SCAN+D3 single point with band energies, 2 runs (16 atoms, 48 k-points): 7 s (bands at 7 k-points) and 15 s (bands at 19 k-points) on 4 vCPUs.", "s-dftd3, D3 dispersion energies at several volumes (16 atoms): 1 s on 4 vCPUs (AMD EPYC).", "Together these used 5.9 vCPU-minutes."]}}